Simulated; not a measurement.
{"material": "amorphous Sn₆₂In₂₇Al₁₁ oxide", "nominal_atomic_percent": {"Al": 3.91, "In": 9.61, "O": 64.41, "Sn": 22.06}, "how_its_cells_were_made": "The learned potential PET-MAD-S 1.6 cooled 6 melts of about 103 atoms (starting temperature 3300 to 3700 K) at 73 to 82 K/ps, with its pressure corrected to DFT's, to 45% of their starting temperature, and then to 300 K in a few ps. VASP, in r²SCAN+rVV10 without spin, then relaxed each glass's atoms and volume at 0 K. Springs kept the hot anions from pairing. So fast a quench leaves more disorder than a real glass has, and the composition may really crystallise or unmix.", "cell": "Number 6 of 6. One cell's values scatter about the glass's.", "atoms_in_the_cell": {"Al": 4, "In": 10, "O": 67, "Sn": 23}, "structure": {"method": "A learned potential's quench, last relaxed in r²SCAN+rVV10 by our DFT code.", "cubic_cell_side_angstrom": 11.04, "positions_angstrom": {"Al": [[3.88, 10.34, 7.53], [9.1, 7.86, 10.57], [7.54, 5.62, 9.09], [7.68, 7.03, 2.19]], "In": [[10.01, 10.03, 8.63], [0.63, 1.75, 1.81], [8.6, 9.13, 4.89], [7.06, 9.95, 1.5], [9.76, 6.46, 7.21], [1.16, 6.3, 0.46], [9.77, 4.41, 1.84], [3.4, 6.0, 5.45], [8.59, 1.57, 10.7], [5.25, 9.25, 4.35]], "O": [[10.45, 8.22, 4.99], [2.58, 6.58, 1.87], [9.33, 9.65, 10.69], [7.31, 3.01, 4.43], [10.2, 2.78, 3.21], [10.56, 5.1, 0.1], [0.06, 5.22, 8.4], [6.57, 2.15, 10.57], [5.94, 10.17, 10.75], [7.08, 9.01, 8.38], [5.51, 2.66, 2.36], [2.16, 9.62, 7.65], [8.16, 7.3, 6.06], [4.07, 2.58, 9.22], [10.06, 2.72, 5.99], [9.15, 10.33, 6.62], [6.69, 9.62, 5.83], [2.23, 9.26, 0.67], [6.12, 6.6, 8.65], [4.33, 8.81, 8.65], [7.37, 1.69, 6.72], [1.47, 2.97, 8.16], [11.01, 10.93, 2.01], [10.59, 5.52, 5.4], [4.4, 5.13, 3.74], [2.52, 2.54, 1.94], [9.24, 6.36, 2.64], [4.47, 4.48, 0.61], [8.11, 4.9, 7.56], [8.38, 0.35, 9.02], [7.64, 7.88, 0.58], [4.03, 1.73, 4.3], [0.94, 10.37, 5.32], [1.44, 1.96, 10.51], [2.83, 10.62, 3.13], [5.02, 3.56, 6.2], [5.64, 10.76, 2.85], [8.05, 3.3, 1.73], [2.95, 1.13, 6.98], [8.76, 6.9, 9.18], [4.41, 8.07, 2.9], [2.1, 7.2, 9.79], [7.41, 4.8, 10.55], [11.04, 0.63, 7.66], [1.02, 1.74, 4.67], [1.98, 6.88, 6.79], [3.9, 10.11, 5.73], [4.09, 1.24, 0.44], [3.64, 5.11, 7.76], [2.24, 4.12, 5.62], [0.78, 10.3, 9.84], [5.01, 7.4, 5.67], [1.97, 4.6, 10.32], [1.98, 7.63, 4.44], [5.41, 0.23, 7.96], [9.07, 0.3, 4.28], [10.78, 7.71, 11.02], [10.78, 8.27, 7.72], [0.58, 4.97, 3.04], [7.43, 8.54, 3.16], [6.49, 5.73, 2.06], [8.16, 0.63, 1.57], [3.3, 11.01, 9.31], [4.75, 7.43, 0.24], [10.27, 2.55, 0.44], [0.48, 8.21, 2.37], [9.45, 2.85, 9.06]], "Sn": [[3.13, 3.06, 11.03], [5.83, 8.28, 9.92], [6.46, 7.68, 6.95], [1.1, 8.58, 6.23], [10.99, 6.77, 3.75], [6.37, 3.81, 0.82], [0.1, 3.64, 9.81], [4.54, 6.23, 1.87], [5.17, 0.88, 9.85], [7.3, 10.88, 7.4], [5.34, 3.38, 4.29], [10.48, 0.7, 5.69], [1.63, 1.0, 8.71], [1.96, 5.79, 8.44], [8.33, 1.85, 3.18], [4.18, 1.06, 2.4], [8.59, 3.04, 7.29], [2.48, 8.58, 2.62], [2.53, 9.1, 9.67], [2.6, 0.48, 5.02], [0.12, 9.56, 0.69], [3.38, 3.19, 7.25], [0.43, 3.76, 4.78]]}}, "density": {"method": "The volume that VASP's r²SCAN+rVV10 gave after the learned potential's quench.", "known_error": "It was 4% from the measured density (root mean square) in 45 oxide glasses and dense films.", "g_per_cm3": 6.24}, "thermal_conductivity": {"method": "Calculated by the harmonic theory of Allen and Feldman, in r²SCAN+rVV10 without spin, by our plane-wave PAW DFT code. That relaxed the cell's atoms again at its volume, to 0.003 eV/Å, and found its force constants by perturbation theory, at 500 eV and Γ. They were interpolated to 4×4×4 wavevectors, with the long-ranged forces of the Born charges. A mode's diffusivity sums its couplings to the others by the heat flux, and we gave that sum's delta function a Gaussian's standard deviation of 1.1 meV, which is four spacings of the lower half of the modes. The modes have Bose–Einstein statistics, and the structure is frozen at every temperature. Anharmonicity, the long free paths of sound waves, any electrons' heat and a film's interfaces are left out.", "known_error": "It usually reads low, and it failed its check on films. For about 55 bulk oxide glasses at room temperature, it gave a median 0.8 of the measured value, and 0.65 to 1.1 for eight in ten. About a quarter of those were measured as diffusivities, which we multiplied by our own heat capacities. For 19 oxide and nitride films the median was 0.8 too, but that range was 0.5 to 1.6, and it predicted the changes between one laboratory's films no better than assuming none. In–Zn and In–Ga–Zn oxides read 0.45 to 0.75, and no oxide of Hf or Zr could be checked. Other temperatures are nearly unchecked, and the cold values can be much lower still, as Si₃N₄'s was at 100 K.", "at_300_k_w_per_m_k": 0.791, "along_x_y_and_z_at_300_k_w_per_m_k": [0.745, 0.823, 0.805], "by_temperature_w_per_m_k": {"100 K": 0.43, "150 K": 0.572, "200 K": 0.671, "250 K": 0.741, "300 K": 0.791, "400 K": 0.852, "500 K": 0.886, "600 K": 0.906}}, "dielectric_response": {"method": "Perturbation theory in r²SCAN+rVV10 by our DFT code, on a shifted 2×2×2 mesh, with the ions' part from the harmonic modes at Γ. One soft mode can dominate that part in a cell.", "known_error": "These weren't themselves checked against measurements. In 356 oxide cells both constants were a median 2% above those of a method in VASP, whose static constant erred by about 25% against measured oxides. That one was 1.6 to 1.8 times too high for five of nine films with much La or Zr, and only 0.4 to 0.6 of the four highest measured constants, those of Nb₂O₅, SrTa₂O₆, LaLuO₃ and a bismuth borate.", "electronic_dielectric_constant": 4.09, "static_dielectric_constant": 14.2, "mean_born_charges_e": {"Al": 2.85, "In": 3.35, "O": -2.06, "Sn": 4.04}}, "run_times": ["r²SCAN+rVV10 relaxation, perturbation theory with a field and Allen–Feldman sums in our DFT code (104 atoms): 710 s on 16 vCPUs (AMD EPYC)."]}